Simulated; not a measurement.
{"formula": "Mg3HgS4", "space_group": "P-43m", "property": "point defect", "of": {"defect": "Hg on Mg's site"}, "method": {"name": "r²SCAN supercell at one k-point, searched from several starting structures in PBEsol, corrected for its size, and set against HSE06's band edges", "program": "VASP 6.6.1, with our DFT code for the band edges and the permittivity, and pydefect 0.10.1 for the correction"}, "notes": ["The remaining notes are on the crystal's structure and ground state.", "The gap in r²SCAN is typically 20 to 30% too narrow, by our tests."], "caution": "Some of these results are doubtful; see the notes after them.", "values": {"host_band_gap_eV": 2.98, "stable_charges": [2, 0], "transition_levels": [{"charges": "+2/0", "above_valence_band_eV": 0.39, "below_conduction_band_eV": 2.58}], "formation_energy_with_fermi_level_at_valence_band_top_eV": {"+2": -0.71, "0": 0.08, "-1": 3.91}, "formation_energy_with_fermi_level_in_mid_gap_eV": 0.08, "growth_for_these_energies": {"favours_the_defect": "most", "chemical_potentials_from_elements_at_0_K_eV": {"Hg": -0.48, "Mg": -3.35}, "in_equilibrium_with": ["the phases into which the crystal would decompose, in its place", "solid HgS from the Materials Project", "solid MgS from the Materials Project"]}}, "structure": {"cell": {"a": 5.724}, "sites": [["Mg", "3c", 0, 0.5, 0.5], ["Hg", "1a", 0, 0, 0], ["S", "4e", 0.2587, 0.2587, 0.2587]], "relaxed_in": "r²SCAN", "starting_structure": "a calculated one, made by putting other elements into a structure from the Materials Project or the Crystallography Open Database and relaxing it with the learned potential PET-OMat"}, "ground_state": {"method": "r²SCAN", "program": "our DFT code", "energy_above_hull_meV_per_atom": 34, "magnetic_order": "none"}, "notes_on_the_results": {"notes": ["Charges from +4 to −2 were calculated, in a supercell of 48 atoms whose images lie 9.9 Å apart. There, at one mean-value k-point, away from Γ, VASP relaxed 21 defect structures with PBEsol, and then, with r²SCAN, the best at each charge that the defect held. A relaxation stops, often at its first step in the second functional, once it is predicted to gain under 4 meV more in the first or 8 meV in the second, and that gain is counted. One that runs out of steps may have up to 50 meV left. The size correction (after Kumagai and Oba) uses a static permittivity of 8.5.", "Aligned by the mean electrostatic potential, HSE06's valence-band top lies 0.41 eV below r²SCAN's, and its conduction-band bottom 0.17 eV above r²SCAN's, whose gap is 2.40 eV with the supercell's settings. These values leave out spin–orbit coupling, which narrows the ground state's gap by 0.02 eV. Unless it is said below, a deep level stays put while those edges move, so its depth changes by that edge's shift.", "The level (+2/0) takes more than one electron at once (negative U), and there the charge +1 lies 0.12 eV higher with its hole self-trapped (and its self-interaction taken out).", "At a charge of 0, it has 4 S at 2.57 Å, where Mg had 4 S at 2.45 Å. At a charge of +2, it has 3 S at 2.38 to 2.89 Å, where Mg had 4 S at 2.45 Å (of which 1 S is now 2.96 Å away), and lies 1.0 Å off the site, and 2 S atoms have moved 0.9 Å off their sites, and two S have formed a bond of 2.13 Å.", "These energies put the crystal 34 meV per atom above its competing phases of other formulas, so it is taken as level with them, which narrows the chemical potentials' range or fixes them.", "The following capture's numbers are only for information, and aren't settled, since one of its two states is never stable. At a charge of +1 the defect can capture an electron from the conduction-band bottom, which frees 2.71 eV. The atoms then move, by 4.6 amu^½ Å in mass-weighted distance, and give 0.43 eV to phonons, so the emission peaks at 2.28 eV. Of that relaxation, 0.16 eV is the correction for the cell's size, mostly for the ions' polarisation beyond it. The motion and its forces are only those within the cell. By the forces that set off that motion, the phonons' mean energy is 27 meV, and so the Huang–Rhys factor is 16. That makes the band 0.25 eV wide at half its height in the cold, and 0.37 eV at 300 K. The two states' parabolas cross 3.0 eV up, which is the classical barrier to capture without light. Any error in HSE06's gap passes into these energies. This capture is at the level (+1/0), 0.27 eV above the valence-band top and 2.71 eV below the conduction-band bottom. That isn't among the levels above, since the state at a charge of +1 misses being stable by 0.12 eV where it comes nearest. In that state the hole traps itself. 41% of its orbital is on one S, with 21% in all on two more S and 16% in all on two Hg nearby. The first S's 2 bonds to Mg, of 2.44 Å, lengthen by 0.05 Å, and its 2 bonds to Hg, of 2.57 Å, lengthen by between 0.10 and 0.28 Å.", "With the Fermi level at the valence-band top, the formation energy is −0.19 eV at a charge of +1 and 7.39 eV at −2. By these runs those charges are never stable, and in a larger cell the defect may not keep −2.", "With the Fermi level less than 0.35 eV above the valence-band top its energy is below zero, so it would form until it had pushed the Fermi level back.", "The level (+2/0) lies inside r²SCAN's own valence band, and would leave the gap if it moved with that edge to HSE06's. By this method, but for the move of the valence-band top to HSE06's, the last hole at a charge of +2 is bound hardly more deeply, if at all, than one that traps itself in the perfect crystal, which gains 0.22 eV with its self-interaction avoided. So it may belong or pass to the host, and that charge may not be stable. An electron that might trap itself beside it wasn't sought. This Hg has no valence electron left to give once the defect's charge is 0, so at +2 the further holes are on the host's atoms. Only the nearest neighbours are listed, so longer bonds may be left out. HSE06 often makes so wide a gap too narrow, by a few tenths of an eV or, in the widest, by over 2 eV, so levels may lie further from one edge or both than is given, and one just inside the true gap may be missed. The edges' error also passes into the formation energies of charged states, and of those with a shallow or localised carrier.", "Another form of this crystal is 4 meV per atom lower, so this one may be unstable to a distortion that this supercell can't hold."], "on_the_method": {"known_error": "This sort of defect wasn't checked systematically, but donors' levels deeper than 0.1 eV were 0.4 eV from measured ones on average, and anion vacancies' 0.6 eV; formation energies were 0.5 eV off for Schottky and Frenkel pairs, nearly all in halides, and a like calculation of neutral oxygen vacancies was 0.8 eV off."}}, "run_times": {"this_property": ["Our DFT code, r²SCAN single point (8 atoms, 54 k-points): 3 s on 4 vCPUs (AMD EPYC 9R45).", "Our DFT code, HSE06 single point with band energies (8 atoms, 54 k-points, bands at 2 k-points): 20 s on 16 vCPUs (AMD EPYC).", "Our DFT code, r²SCAN single point with band energies (8 atoms, 5×5×5 k-mesh, bands at 4 k-points): 5 s on 4 vCPUs (Intel Xeon 6975P-C).", "Our DFT code, r²SCAN DFPT Γ-point phonons, permittivity and Born charges with their ground state (8 atoms, 5×5×5 k-mesh, further k-points of its own for the field's response): 23 s on 16 vCPUs (AMD EPYC).", "pydefect, finite-size charge corrections, 27 runs: 2 to 3 s each on 4 vCPUs (Intel Xeon), summing to 59 s.", "Its runs, timed or not, include those on the perfect crystal, and any on an element, but not those behind its hull of competing phases."]}}